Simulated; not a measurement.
{"formula": "Y2MgSe4", "space_group": "Fd-3m", "property": "Raman spectrum", "method": {"name": "harmonic modes at Γ, from force constants by displacements in r²SCAN+rVV10, and Born charges and Raman tensors by perturbation theory in r²SCAN, with Placzek's formula for a powder's areas at 532 nm and 300 K, off resonance", "program": "The DFT code, with our own scripts for the modes, their symmetries and their areas", "known_error": "In our tests on 40 insulators, half of 110 measured Raman lines were met within 1.4%, and nine in ten within 7%; the line of largest area was the one that is measured strongest in 8 of 10 crystals (whose spectra we took from memory), and no efficiency was set against a measured one."}, "notes": ["Strongest means of largest area. Widths aren't calculated, and a narrow line may stand taller.", "Only a few kinds of bond are examined in naming a mode's motion, so it may also stretch others.", "The remaining notes are on the crystal's structure and ground state.", "The gap in r²SCAN+rVV10 is typically 20 to 30% too narrow, by our tests."], "caution": "Some of these results are doubtful; see the notes after them.", "values": {"lines_allowed_by_symmetry": 5, "strongest_line_cm-1": 123, "strongest_line_percent_of_area": 74, "strongest_line_efficiency_1e-9_per_cm_per_sr": 280, "total_efficiency_1e-9_per_cm_per_sr": 370, "lines": [{"frequency_cm-1": 123, "symmetry": "Eg", "area_percent_of_strongest": 100, "kinetic_energy_and_motion": "Se 100%"}, {"frequency_cm-1": 129, "symmetry": "T2g", "area_percent_of_strongest": 2, "kinetic_energy_and_motion": "Se 83%, Mg 17%"}, {"frequency_cm-1": 158, "symmetry": "T2g", "area_percent_of_strongest": 17, "kinetic_energy_and_motion": "Se 96%"}, {"frequency_cm-1": 203, "symmetry": "A1g", "area_percent_of_strongest": 13, "kinetic_energy_and_motion": "Se 100%"}, {"frequency_cm-1": 257, "symmetry": "T2g", "area_percent_of_strongest": 2, "kinetic_energy_and_motion": "Mg 78%, Se 22%; stretches Mg–Se"}], "optical_modes_by_where_symmetry_allows_them": {"Raman": "A1g + Eg + 3T2g", "infrared": "4T1u", "neither Raman nor infrared": "2A2u + 2Eu + T1g + 2T2u"}, "mean_electronic_permittivity": 5.6}, "structure": {"origin_choice": 2, "cell": {"a": 11.588}, "sites": [["Y", "16c", 0, 0, 0], ["Mg", "8b", 0.375, 0.375, 0.375], ["Se", "32e", 0.2459, 0.2459, 0.2459]], "relaxed_in": "r²SCAN+rVV10", "starting_structure": "a calculated one from the Materials Project"}, "ground_state": {"method": "r²SCAN+rVV10", "program": "dft", "energy_above_hull_meV_per_atom": 7, "magnetic_order": "none"}, "notes_on_the_results": {"notes": ["With a least direct gap of only 1.77 eV in r²SCAN+rVV10, the Raman strengths are rough, and in our test a gap of 1.2 eV gave ZnO the wrong strongest line. They grow fast as a gap narrows, so any error in the gap shows in them, and a laser of 2.33 eV that is near the real gap, or above it, gives other strengths, by resonance.", "A separate calculation of its harmonic spectrum, by frozen waves, found no imaginary mode at its own wavevectors."]}, "run_times": {"this_property": ["r²SCAN+rVV10 finite-difference Γ-point phonons with their ground state (14 atoms, 4×4×4 k-mesh): 40 s on 16 vCPUs (AMD EPYC).", "r²SCAN DFPT permittivity and Born charges with their ground state (14 atoms, 4×4×4 k-mesh, further k-points of its own for the field's response): 11 s on 16 vCPUs (AMD EPYC).", "r²SCAN DFPT Raman tensors and χ⁽²⁾ with their ground state (14 atoms, 3×3×3 k-mesh, 4×4×4 k-mesh for the density and further k-points of its own for the field's response): 2.3 min on 16 vCPUs (AMD EPYC).", "Together these used 51 vCPU-minutes."]}}